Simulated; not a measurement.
{"formula": "Pd2Au3", "space_group": "Cmcm", "property": "optical response and colour of a metal", "method": {"name": "r²SCAN", "program": "dft", "known_error": "In our tests on 21 metals, its reflectance near 633 nm missed the measured one by 4 percentage points in the median, but by 19 to 28 in copper, TiN and AuAl₂, and in an earlier test by 38 in VN."}, "notes": ["The spectrum is that of independent particles, without local fields or spin–orbit coupling. The free electrons' damping isn't calculated, but taken as 0.1 eV. The transitions between bands are smeared by 0.1 eV, and their lifetimes, which would smooth peaks and dips, are left out.", "A reflectance is a flat surface's at normal incidence, and the colour is that of its mirror reflection in daylight. They and ε are means over polarisations. The film is free-standing and has that mean ε, and the sunlight is AM1.5G. The sphere is far smaller than the wavelength, and a value for a range is a mean over photon energy.", "r²SCAN puts the filled d bands of Au too high, so any transitions from them begin too low, in a true metal by some tenths of an eV.", "The lowest plasmon is taken as the first energy at which ε₁ rises through zero with an ε₂ under 2, or under 5 if that zero is sharp."], "values": {"unscreened_plasma_energy_of_free_electrons_eV": 5.17, "least_unscreened_plasma_energy_over_polarisations_eV": 4.94, "polarisation_of_plasmon_and_onset": "along b", "lowest_plasmon_eV": null, "interband_onset_eV": null, "reflectance_percent": {"450 nm": 53, "550 nm": 58, "633 nm": 61, "650 nm": 61}, "permittivity_at_633_nm": {"ε1": -6.8, "ε2": 19}, "interband_ε2": {"0.5 eV": 68, "0.75 eV": 44, "1 eV": 36, "1.25 eV": 28, "1.5 eV": 23, "2 eV": 18, "3 eV": 11, "5 eV": 5.3}, "plasmonic_quality_−ε1/ε2_at_633_nm": 0.37, "colour_CIELAB": {"L*": 81, "a*": 0, "b*": 5, "C*": 5}, "sunlight_absorbed_by_an_opaque_piece_percent": 36, "daylight_through_a_10_nm_film_percent": 27, "width_of_hyperbolic_range_eV": 0.0, "absorption_of_a_small_sphere_in_water_um2_per_um3": {"400 to 700 nm": 19, "700 to 1350 nm": 5.0}, "mean_interband_ε2_from_800_to_2500_nm": 37}, "structure": {"cell": {"a": 14.238, "b": 4.873, "c": 4.753}, "sites": [["Pd", "8g", 0.0997, 0.1763, 0.25], ["Au", "4c", 0, 0.6796, 0.25], ["Au", "8g", 0.1984, 0.6794, 0.25]], "relaxed_in": "r²SCAN", "starting_structure": "a calculated one, made by putting other elements into a structure from the Materials Project or the Crystallography Open Database and relaxing it with the learned potential PET-OMat"}, "ground_state": {"method": "r²SCAN", "program": "dft", "energy_above_hull_meV_per_atom": 12, "magnetic_order": "none"}, "notes_on_the_results": {"notes": ["The free electrons' plasma energy is 5.17 eV (5.0 along a, 5.6 along b and 4.9 along c). The plasmon is given for light polarised along b, where the crystal conducts best. That polarisation's ε₁ first rises through zero at 5.80 eV, but with an ε₂ of 4.3 that is too damped to count as a plasmon. With such a loss a zero counts only if its width is under a fifth of its energy, and this one's width is more than that energy. That polarisation has no plasmon up to 24 eV.", "For light polarised along b, the ε₂ of the transitions between bands is already over 1 at 0.3 eV, the lowest energy that is looked at, so no onset is given.", "At 633 nm, depending on the polarisation, it reflects 63% along a, 60% along b and 58% along c, a contrast of 5 points.", "The absorption of a small sphere of it in water has no strong, clear peak between 0.5 and 5 eV, but rises to 81 μm² per μm³ by 5 eV. The sphere's plasmon needs ε₁ near −3.5 and a small ε₂.", "From 5.80 eV to 6.01 eV, ε₁ is negative for one polarisation and positive for another, and that is the widest of several such stretches. But to count as hyperbolic it has to be larger in size than ε₂ in both, and no such range is 0.05 eV wide. Within that stretch it comes nearest at 5.89 eV, where ε is 0.13 + 4.2i along a, 0.02 + 4.3i along b and −0.12 + 4.3i along c."]}, "run_times": {"this_property": ["r²SCAN single point with independent-particle optics (10 atoms, 405 k-points, 165 bands, k·p interpolation between the k-points): 4.0 min on 4 vCPUs (AMD EPYC)."]}}